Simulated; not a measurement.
{"formula": "AgC12N2H8Cl", "space_group": "C2", "property": "spin–orbit splittings at the band edges", "method": {"name": "r²SCAN with spin–orbit coupling", "program": "dft", "known_error": "In our tests on 11 semiconductors with no atom heavier than tellurium, r²SCAN's split-off energies were typically 5% under the measured ones (in Carrier and Wei, arXiv:cond-mat/0403409), while its gaps are usually too narrow, and its spin splittings have had only one test against measurement (Sakano et al., arXiv:1205.3005)."}, "notes": ["The bands, and so the gap, were made self-consistent with spin–orbit coupling, with no atom moved.", "Coordinates of k are in the reciprocal axes of the conventional cell.", "The remaining notes are on the crystal's structure and ground state.", "r²SCAN+rVV10 puts Cu's and Ag's filled d levels too high, so such a compound's gap is typically 0.6 to 1.1 eV too narrow, and can close."], "values": {"r²SCAN_gap_without_the_coupling_eV": 1.57, "r²SCAN_gap_with_the_coupling_eV": 1.55, "valence_top_at": "zone-boundary point k = (1, 0, 0)", "conduction_bottom_at": "Γ", "valence_spin_splitting_meV": 0, "valence_spin_splitting_coefficient_α_eV_Å": 0.13, "conduction_spin_splitting_meV": 0, "conduction_spin_splitting_coefficient_α_eV_Å": "under 0.05"}, "structure": {"cell": {"a": 12.136, "b": 10.078, "c": 4.309, "beta": 108.64}, "sites": [["Ag", "2a", 0, 0.0021, 0], ["C", "4c", 0.0444, 0.4481, 0.9359], ["C", "4c", 0.0478, 0.6923, 0.9346], ["C", "4c", 0.093, 0.5696, 0.8697], ["C", "4c", 0.1775, 0.8098, 0.7527], ["C", "4c", 0.1861, 0.5736, 0.7424], ["C", "4c", 0.2284, 0.6941, 0.6807], ["N", "4c", 0.0918, 0.8095, 0.8802], ["H", "4c", 0.0784, 0.355, 0.8783], ["H", "4c", 0.2078, 0.9071, 0.7074], ["H", "4c", 0.1999, 0.1998, 0.4181], ["H", "4c", 0.2235, 0.4812, 0.6939], ["Cl", "2b", 0, 0.1342, 0.5]], "relaxed_in": "r²SCAN+rVV10", "starting_structure": "a measured one from the Crystallography Open Database"}, "ground_state": {"method": "r²SCAN+rVV10", "program": "dft", "energy_above_hull_meV_per_atom": 221, "magnetic_order": "none"}, "notes_on_the_results": {"notes": ["Without the coupling, neither edge is a threefold level that lies clear of the other bands, so no split-off energy is given.", "Spins at the valence edge: the band's two branches lie within 1 meV of each other. Near the zone-boundary point k = (1, 0, 0) they part by 2αk, with a linear coefficient α of 0.13 eV Å roughly along [0 0 1] and next to nothing across it. The spins keep mostly to one axis, roughly along [1 0 2]. Their component along it makes up 99% of their squared length, with each direction of k weighted by its splitting squared. Rashba's pattern makes up 48% of the spins' squared length, with the same weights.", "Spins at the conduction edge: the band's two branches lie within 1 meV of each other. Near Γ they have no splitting that is linear in k, or one with a coefficient under 0.05 eV Å. The fit gives about 0.012, which is too small to be resolved here.", "The remaining notes are on the crystal's structure and ground state.", "Its volume ends 6% smaller than in the measured structure from which it began. The calculation leaves out thermal and zero-point expansion."]}, "run_times": {"this_property": ["r²SCAN single point (24 atoms, 36 k-points): 12 s on 4 vCPUs (AMD EPYC).", "r²SCAN single point (24 atoms, 160 k-points): 11 s on 16 vCPUs (AMD EPYC).", "r²SCAN single point with band energies, 2 runs (24 atoms, 36 k-points): 8 s (bands at 34 k-points) and 10 s (bands at 91 k-points) on 16 vCPUs (AMD EPYC).", "r²SCAN+SOC single point with band energies (24 atoms, 36 k-points, with a search for the band edges over many further k-points): 37 s on 16 vCPUs (AMD EPYC).", "Together these used 18 vCPU-minutes."]}}